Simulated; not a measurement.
{"formula": "YScO3", "space_group": "Ibca", "property": "refractive index and optical absorption", "method": {"name": "r²SCAN by independent particles, moved to HSE06's gap, without excitons, local fields, phonons or spin–orbit coupling", "program": "dft", "known_error": "In our tests on 54 crystals with direct gaps over 1.2 eV, it missed the refractive index measured below the gap by 3% on average, while Abbe numbers were about a quarter too high, and absorption near the edge was often only half the measured."}, "notes": ["The remaining notes are on the crystal's structure and ground state.", "The gap in r²SCAN is typically 20 to 30% too narrow, by our tests."], "caution": "The crystal's structure or ground state is in some doubt; see the notes after the results.", "structure": {"cell": {"a": 10.187, "b": 10.213, "c": 10.293}, "sites": [["Y", "8d", 0.25, 0.0322, 0], ["Y", "8e", 0, 0.25, 0.0361], ["Sc", "8b", 0.25, 0.25, 0.25], ["Sc", "8c", 0.4626, 0, 0.25], ["O", "16f", 0.1098, 0.1505, 0.8744], ["O", "16f", 0.1163, 0.1082, 0.1616], ["O", "16f", 0.1577, 0.1224, 0.6182]], "relaxed_in": "r²SCAN", "starting_structure": "an ordered model of a disordered alloy, made by putting other elements into a structure from the Materials Project or the Crystallography Open Database and relaxing it with the learned potential PET-OMat"}, "values": {"refractive_index_at_long_wavelengths": 1.94, "electronic_permittivity": 3.76, "refractive_index_at_589_nm": 1.97, "refractive_index_at_589_nm_by_polarisation": {"along a": 1.97, "along b": 1.98, "along c": 1.97}, "birefringence_at_long_wavelengths": 0.012, "birefringence_at_589_nm": 0.013, "abbe_number": 40, "onset_of_direct_absorption_at_1_per_μm_eV": 5.72, "onset_above_band_gap_eV": 0.1, "onset_of_direct_absorption_at_10_per_μm_eV": 6.3, "direct_absorption_at_589_nm_per_μm": 0, "efficiency_of_an_ideal_solar_cell_0.5_μm_thick_by_direct_absorption_percent": 0.0}, "ground_state": {"method": "r²SCAN", "program": "dft", "energy_above_hull_meV_per_atom": 38, "magnetic_order": "none"}, "notes_on_the_results": {"notes": ["Every transition is moved up by 1.08 eV, which makes the least direct gap 5.63 eV, as in HSE06. That is also its band gap, to within 0.02 eV.", "The transition across r²SCAN's least direct gap, at Γ, is weak: its Kane energy 2|p|²/m is 0.77 eV, as a mean over polarisations (1.2 along a, 0.00 along b and 1.1 along c). That is summed over the 2 transitions within about 0.03 eV of the lowest. The first transition at that point whose mean Kane energy is 1 eV or more lies 0.80 eV higher.", "Some polarisation reaches 1 per μm at 5.67 eV, and at 5.76 eV all of them do, a spread of 0.10 eV. By axis, it is first reached at 5.67 eV along a, 5.76 eV along b and 5.70 eV along c.", "Up to 13 eV, the mean ε₂, smoothed, has peaks of 4.7 at 7.1 eV and 5.8 at 9.5 eV.", "The onsets share the error of HSE06's gap. In our tests on crystals other than halides to which it gave 4 to 6 eV, HSE06 missed 14 measured band gaps by 0.4 eV on average, nearly always too narrow, and 28 edges of absorption by as much, either way.", "The remaining notes are on the crystal's structure and ground state.", "Another structure of this formula, one from the Materials Project in space group Pnma, lies 23 meV per atom below the crystal."]}, "run_times": {"this_property": ["HSE06 single point with band energies (40 atoms, 16 k-points, bands at 5 k-points): 56 s on 16 vCPUs (AMD EPYC).", "r²SCAN single point with independent-particle optics (40 atoms, 32 k-points, 196 empty bands): 6.8 min on 16 vCPUs (AMD EPYC).", "r²SCAN single point with independent-particle optics (40 atoms, 32 k-points, 1 k-point for the optics, 154 empty bands): 52 s on 4 vCPUs (AMD EPYC).", "Together these used 2.1 vCPU-hours."]}}